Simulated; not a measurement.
{"formula": "Rb3SeF", "space_group": "Pm-3m", "property": "relaxed structure and formation energy", "method": {"name": "r²SCAN+rVV10", "program": "dft"}, "notes": ["A learned potential took the relaxation's first steps, and DFT finished it. No distortion of lower symmetry was looked for, except any that an order of spins or orbitals brings, so the crystal may be unstable against one.", "The hull is built from a list of measured and predicted phases of these elements, in the same method. Most of those were relaxed by a learned potential and then loosely by DFT, which in a few left the potential's cell as it was.", "The formation energy is relative to bcc Rb, trigonal Se and F₂ molecules.", "Our list of phases has no other structure of this formula, so none was compared.", "The gap in r²SCAN+rVV10 is typically 20 to 30% too narrow, by our tests."], "structure": {"cell": {"a": 5.325}, "sites": [["Rb", "3c", 0, 0.5, 0.5], ["Se", "1a", 0, 0, 0], ["F", "1b", 0.5, 0.5, 0.5]], "relaxed_in": "r²SCAN+rVV10", "before_relaxation": {"source": "a calculated one from the Alexandria database", "space_group": "Pm-3m", "cell": {"a": 5.456}, "sites": [["Rb", "3c", 0, 0.5, 0.5], ["Se", "1a", 0, 0, 0], ["F", "1b", 0.5, 0.5, 0.5]]}}, "values": {"formation_energy_eV_per_atom": -1.934, "energy_above_hull_meV_per_atom": 0, "cohesive_energy_eV_per_atom": 3.15, "band_gap_eV": 2.65, "gap_is_direct": true, "least_direct_gap_eV": 2.65, "density_g_per_cm3": 3.9, "volume_Å3_per_atom": 30.2, "magnetic_order": "none", "dimensions_of_bonding": 3, "is_polar": false, "nearest_neighbours_Å": {"Rb–F": 2.66, "Rb–Se": 3.77}, "neighbours": {"Rb": "2 F at 2.66 Å (180° apart), 8 Rb at 3.77 Å and 4 Se at 3.77 Å [RbF₂Se₄ octahedron]", "Se": "12 Rb at 3.77 Å", "F": "6 Rb at 2.66 Å"}, "lowest_mixture_of_other_formulas": [{"formula": "Rb2Se", "space_group": "Pnma", "share_of_atoms": 0.6, "formation_energy_eV_per_atom": -1.264, "structure_is_by_analogy": true}, {"formula": "RbF", "space_group": "Fm-3m", "share_of_atoms": 0.4, "formation_energy_eV_per_atom": -2.916, "structure_is_from": "the Materials Project"}], "energy_above_that_mixture_meV_per_atom": -9}, "notes_on_the_results": {"notes": ["The Rb₂Se in the mixture lies 3 meV per atom below a measured form, which is in space group Fm-3m (COD 1535077).", "The relaxed crystal is itself among the listed phases, one from Alexandria.", "No moments survive from a start with parallel spins.", "The band gap is direct, at Γ."], "on_the_method": {"known_error": "On compounds with a large volume per atom in our tests, it missed measured formation enthalpies by 0.06 eV per atom and volumes by 1.7% on average. Its competing phases and elements may have used any of our builds. Put on one zero, their energies agreed within 0.13 meV per atom in nine of ten, but about one magnetic run in fifty ended in another state."}}, "run_times": {"relaxation_and_ground_state": ["The learned potential PET-MAD, first guess at the structure, which DFT may not use (5 atoms): 11 s on 4 vCPUs (AMD EPYC).", "r²SCAN+rVV10 single point, 2 runs (5 atoms): 4 s (54 k-points, spin-polarised) and 4 s (256 k-points) on 4 vCPUs.", "r²SCAN+rVV10 relaxation (5 atoms, 54 k-points, 4 steps): 9 s on 4 vCPUs (Intel Xeon Platinum 8488C).", "r²SCAN+rVV10 single point with band energies, 2 runs (5 atoms, 54 k-points): 3 s (bands at 2 k-points) and 7 s (bands at 36 k-points) on 4 vCPUs (AMD EPYC).", "Together these used 2.5 vCPU-minutes."]}}